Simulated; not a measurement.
{"formula": "Mg6Pt2In", "space_group": "Immm", "property": "plasma frequency and Fermi velocity", "method": {"name": "r²SCAN", "program": "The DFT code and BoltzTraP2 26.3.1", "known_error": "In our tests on 28 metals, its plasma frequencies missed the measured ones by 13% in the median and were mostly too high, most of all in the magnets Fe and FeSn, at 1.7 and 2.6 times the measured."}, "notes": ["BoltzTraP2 interpolated the bands from 4913 irreducible k-points. The sums over the Fermi surface are at 300 K, without spin–orbit coupling. The plasma frequency is Drude's, unscreened. All electrons are taken to have one mean free path λ, which isn't calculated. Correlations that make electrons heavier are left out."], "values": {"plasma_frequency_eV": 4.25, "rms_fermi_velocity_1e5_m_per_s": 5.87, "resistivity_times_mean_free_path_1e-16_ohm_m2": 17.4, "lowest_plasma_frequency_eV": 4.08, "highest_plasma_frequency_eV": 4.38, "resistivity_times_mean_free_path_along_best_axis_1e-16_ohm_m2": 16.9, "resistivity_times_mean_free_path_along_worst_axis_1e-16_ohm_m2": 18.3}, "structure": {"cell": {"a": 8.426, "b": 8.645, "c": 10.073}, "sites": [["Mg", "8l", 0, 0.1879, 0.1576], ["Mg", "8m", 0.2924, 0, 0.248], ["Mg", "8n", 0.3114, 0.2993, 0], ["Pt", "4e", 0.1812, 0, 0], ["Pt", "4i", 0, 0, 0.3621], ["In", "2b", 0, 0.5, 0.5], ["In", "2d", 0.5, 0, 0.5]], "relaxed_in": "r²SCAN", "starting_structure": "a calculated one from the Alexandria database"}, "ground_state": {"method": "r²SCAN", "program": "dft", "energy_above_hull_meV_per_atom": 61, "magnetic_order": "none"}, "notes_on_the_results": {"notes": ["The plasma frequency is 4.38 eV along c, 4.26 along a and 4.08 along b, with a root mean square of 4.25. On their own k-mesh, these sums have 0.41 states per eV and atom at the Fermi level.", "The resistivity times λ is 16.9 × 10⁻¹⁶ Ω m² along a, 17.2 along c and 18.3 along b, with a harmonic mean of 17.4."]}, "run_times": {"this_property": ["r²SCAN single point with band energies, 16 runs (18 atoms, 5×5×5 k-mesh): from 8 s (bands at 38 k-points) to 2.5 min (bands at 983 k-points) on 16 vCPUs, summing to 10 min.", "BoltzTraP2, band interpolation and Boltzmann transport, 5 runs (18 atoms): from 3 s (7 bands, 38 irreducible k-points) to 18 s (8 bands, 1,728 irreducible k-points) on 4 vCPUs (Intel Xeon), summing to 39 s.", "BoltzTraP2, band interpolation and Boltzmann transport (18 atoms, 8 bands, 4,913 irreducible k-points): 82 s on 32 vCPUs (AMD EPYC).", "Together these used 3.4 vCPU-hours."]}}